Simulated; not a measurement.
{"formula": "LaTe2", "space_group": "P4/nmm", "property": "surface energy and work function", "of": {"face": "(1 0 0)", "termination": "half a plane of LaTe2, with LaTe2 at 2.27 Å beneath it as cut"}, "method": {"name": "r²SCAN+rVV10 on a slab", "program": "dft", "known_error": "In our r²SCAN tests, work functions were 0.2 eV too low on average and up to 0.7 (37 faces of 16 crystals), and five elements' mean surface energies within 21% of measurement; compounds' are untested."}, "notes": ["The surface stress is rough: in our test on one face of a metal, it went from 0.8 to 1.9 N/m with the mesh and the thickness.", "The cut leaves half of one plane on each side, and a face that ends in a whole plane can have very different values.", "The cut breaks 16.7 La–Te (3.33 to 3.39 Å) and 4.8 Te–Te (3.22 Å) bonds per nm², for the two new faces together.", "The slab is bare and stoichiometric. A learned potential (PET-OMat) chose its cut and starting positions, from which r²SCAN+rVV10 relaxed it, with its middle held. A reconstruction may have been missed, and no other thickness was tried.", "The values leave out spin–orbit coupling.", "The remaining notes are on the crystal's structure and ground state.", "A measured crystal that otherwise matches it is reported with a distortion to a lower symmetry, which the calculated one lacks."], "caution": "Some of these results are doubtful; see the notes after them.", "structure": {"origin_choice": 2, "cell": {"a": 4.551, "c": 9.216}, "sites": [["La", "2c", 0.25, 0.25, 0.2731], ["Te", "2a", 0.75, 0.25, 0], ["Te", "2c", 0.25, 0.25, 0.6334]], "relaxed_in": "r²SCAN+rVV10", "starting_structure": "a calculated one from the Materials Project", "slab": {"atoms": 36, "thickness_A": 13.7, "surface_cell": {"a": 9.1, "b": 10.28, "gamma": 63.7}}}, "values": {"surface_energy_J_per_m2": 0.74, "work_function_eV": null, "tensile_surface_stress_averaged_over_directions_N_per_m": 0.5, "outer_atoms_move_out_from_slab_middle_A": {"La": -0.42, "Te": {"least": -0.03, "greatest": 0.17}}}, "ground_state": {"method": "r²SCAN+rVV10", "program": "dft", "energy_above_hull_meV_per_atom": 0, "magnetic_order": "none"}, "notes_on_the_results": {"notes": ["The crystal has next to no gap, but the slab has one of 0.54 eV, and its Fermi level is taken at the middle of that. So its levels are unreliable, and aren't given as values.", "Another cut of this face gives 0.82 J/m²."]}, "run_times": {"this_property": ["The learned potential PET-OMat, first guess at the structure, which DFT may not use (6 atoms): 10 s on 4 vCPUs (AMD EPYC).", "The learned potential PET-OMat, screening and relaxations of candidate slabs, 3 runs (at most 112 atoms): from 26 s (1 face) to 3.3 min (12 faces) on 16 vCPUs (AMD EPYC), summing to 4.4 min.", "r²SCAN+rVV10 relaxation in a fixed cell, 4 runs (cell with vacuum): from 9 s (12 atoms, 64 k-points, 4 steps) to 88 s (36 atoms, 16 k-points, 6 steps) on 16 vCPUs (AMD EPYC), summing to 2.9 min.", "r²SCAN+rVV10 single point, 7 runs: from 9 s (6 atoms, 1,152 k-points) to 85 s (36 atoms, 36 k-points, cell with vacuum) on 16 vCPUs (AMD EPYC), summing to 4.3 min.", "r²SCAN+rVV10 single point (6 atoms, 1,080 k-points): 35 s on 4 vCPUs (AMD EPYC).", "r²SCAN+rVV10 single point with band energies (36 atoms, 36 k-points, bands at 14 k-points, cell with vacuum): 1.9 min on 16 vCPUs (AMD EPYC).", "Together these used 3.7 vCPU-hours.", "These runs were for 4 cuts of its faces together."]}}